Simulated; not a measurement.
{"formula": "WS2", "space_group": "P-6m2", "property": "band gap under pressure", "method": {"name": "r²SCAN+rVV10, from cells of slightly less and more volume with the shape and atoms relaxed, at 0 K", "program": "dft", "known_error": "In our tests of r²SCAN on nine mostly stiff crystals without moments, the gap's dE/d ln V was on average 1.0 eV from the measured one and its dE/dP 7 meV per GPa, though a soft crystal's error per GPa can be many times that."}, "notes": ["Its molecules, chains or layers are only weakly bound to one another, so the modulus, and any slope per GPa, is rough.", "The slopes leave out spin–orbit coupling, which can change them.", "The remaining notes are on the crystal's structure and ground state.", "The gap in r²SCAN+rVV10 is typically 20 to 30% too narrow, by our tests."], "caution": "Some of these results are doubtful; see the notes after them.", "structure": {"cell": {"a": 3.169, "c": 19.319}, "sites": [["W", "1a", 0, 0, 0], ["W", "2h", "1/3", "2/3", 0.3233], ["S", "2g", 0, 0, 0.2424], ["S", "2g", 0, 0, 0.4042], ["S", "2h", "1/3", "2/3", 0.0809]], "relaxed_in": "r²SCAN+rVV10", "starting_structure": "a calculated one from the Alexandria database"}, "values": {"gap_slope_with_pressure_meV_per_GPa": null, "gap_slope_with_log_volume_eV": null, "least_direct_gap_slope_with_log_volume_eV": -0.76, "hydrostatic_bulk_modulus_GPa": 36.5}, "measured": ["Measured on WS2 (P63/mmc): bulk modulus 61 GPa."], "ground_state": {"method": "r²SCAN+rVV10", "program": "dft", "energy_above_hull_meV_per_atom": 8, "band_gap_eV": 1.22, "band_gap_with_spin_orbit_eV": 1.15, "magnetic_order": "none"}, "notes_on_the_results": {"notes": ["With 2% less and more volume (steps of 0.02 in ln V), and the shape and atoms relaxed, the pressure changes by +0.85 and −0.61 GPa, which is a bulk modulus of 36.5 GPa. Each 1% of volume changes a by 0.10% and c by 0.80%.", "The r²SCAN+rVV10 gap changes by −81 meV when squeezed and by +73 meV when stretched. Those make no single slope. The squeezed side alone gives a dE/d ln V of 4.04 eV and the stretched side 3.64, and neither counts as a result.", "The least direct gap changes by +14 meV when squeezed and by −17 meV when stretched, so its dE/d ln V is −0.76 eV and its dE/dP is 20.9 meV per GPa.", "A small strain leads to a lower energy, so the structure may be unstable, and these results are for it with its symmetry kept.", "A slope of under 1 eV in the volume is within the method's error, so even its sign is unsure.", "The remaining notes are on the crystal's structure and ground state.", "The crystal lies 8 meV per atom above another structure of this formula, a measured one (COD 9012191) in space group P6_3/mmc."]}, "run_times": {"this_property": ["r²SCAN+rVV10 relaxation in a fixed cell, 7 runs (9 atoms, 288 k-points): from 7 s (1 step) to 13 s (5 steps) on 16 vCPUs (AMD EPYC), summing to 67 s.", "r²SCAN+rVV10 single point with band energies, 3 runs (9 atoms, 98 k-points, bands at 33 k-points): 12 to 14 s each on 4 vCPUs (AMD EPYC), summing to 40 s.", "Together these used 21 vCPU-minutes."]}}